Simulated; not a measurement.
{"formula": "NdCoB5O10", "space_group": "P2_1/c", "property": "band gap", "method": {"name": "HSE06, without phonons or spin–orbit coupling", "program": "our DFT code", "known_error": "In our tests on 44 magnetic insulators of 3d metals, HSE06 missed the measured gap, mostly an edge of absorption, by 0.7 eV on average, and was usually too wide."}, "notes": ["Real 4f levels can lie within the gap, and absorb light below it.", "Excitations within a partly filled d shell can absorb light far below this gap.", "Coordinates of k are in the reciprocal axes of the conventional cell.", "The remaining notes are on the crystal's structure and ground state.", "Nd is calculated as trivalent, with its 4f electrons held in the core, so their moment and levels are left out. Its PAW file is pslibrary's, regenerated with an added f projector that was set by agreement with VASP.", "r²SCAN+U can choose the wrong magnetic order, or give one to a crystal that really has none."], "caution": "The crystal's structure or ground state is in some doubt; see the notes after the results.", "values": {"band_gap_eV": 5.06, "gap_type": "direct", "valence_top_at": "Γ", "conduction_bottom_at": "Γ", "least_direct_gap_eV": 5.06, "sizes_of_the_largest_moments_within_atomic_spheres_μB": {"Co": 2.64}}, "structure": {"cell": {"a": 8.695, "b": 7.618, "c": 12.52, "beta": 131.05}, "sites": [["Nd", "4e", 0.0532, 0.1865, 0.235], ["Co", "4e", 0.4741, 0.59, 0.8742], ["B", "4e", 0.0929, 0.6724, 0.6089], ["B", "4e", 0.1562, 0.5944, 0.0039], ["B", "4e", 0.2702, 0.0339, 0.052], ["B", "4e", 0.353, 0.5807, 0.2649], ["B", "4e", 0.4853, 0.185, 0.9144], ["O", "4e", 0.0293, 0.7221, 0.989], ["O", "4e", 0.0867, 0.1076, 0.9141], ["O", "4e", 0.118, 0.5418, 0.8862], ["O", "4e", 0.2125, 0.719, 0.2395], ["O", "4e", 0.2269, 0.5219, 0.6435], ["O", "4e", 0.3189, 0.5346, 0.1357], ["O", "4e", 0.3224, 0.0822, 0.8113], ["O", "4e", 0.3199, 0.6264, 0.5093], ["O", "4e", 0.4332, 0.1535, 0.4306], ["O", "4e", 0.4426, 0.1519, 0.1291]], "relaxed_in": "r²SCAN+U (U = 2.3 eV on Co)", "starting_structure": "a measured one from the Crystallography Open Database"}, "ground_state": {"method": "r²SCAN+U", "program": "our DFT code", "energy_above_hull_meV_per_atom": 0, "band_gap_eV": 3.92, "magnetic_order_without_4f_moments": "ferromagnetic", "kind_of_order_is_decided_in_this_method": false}, "notes_on_the_results": {"notes": ["Both edges belong to the minority spin.", "The conduction bands are as low at the zone-boundary point k = (0.5, 0, −0.5), to within 0.01 eV.", "The remaining notes are on the crystal's structure and ground state.", "The magnetic order is undecided, since the lowest states are too close to rank with confidence."]}, "run_times": {"this_property": ["Our DFT code, HSE06 single point with band energies (68 atoms, 12 k-points, bands at 7 k-points, spin-polarised): 12 min on 32 vCPUs (AMD EPYC)."]}}